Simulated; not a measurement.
{"step": "Ru(chd)(CO)* → Ru(chd)* + CO*", "abbreviations": {"chd": "1,3-cyclohexadiene, C6H8"}, "face": "RuAl(110)", "about": "Part of a network of reactions for the thermal atomic layer deposition of RuAl on itself. The slab was cut from the crystal at rev-vdW-DF2's lattice (a = 2.993 Å), and is 6.3 Å thick, with its lowest 50% of atoms held and Al and Ru outermost. In rev-vdW-DF2 its surface energy is 42% above that of the lowest face that was tried, (100), at chemical potentials midway between those of the film's equilibria with its two neighbouring solids. In rev-vdW-DF2's tests of this slab with Cl, CO and an adatom, a finer k-mesh than the energies' moved an energy of adsorption by up to 0.007 eV (0.4%), a wider cell (where the site was the same) by 0.01 eV (0.6%), and more held layers by 0.05 eV (2.7%), where the percentages are of those energies' mean size. The clean slab has no moment in rev-vdW-DF2, but r²SCAN+rVV10 has a magnetic state that is 1 meV an atom lower, which isn't used.", "method": "Plane-wave PAW DFT in our DFT code. rev-vdW-DF2 made the structures and vibrations, from starts that learned potentials proposed, and r²SCAN+rVV10, optB88-vdW and RPBE are single points on those structures. optB88-vdW is close kin to rev-vdW-DF2, so their agreement shows little, and RPBE has no dispersion, so it binds large fragments too weakly. A star marks what is adsorbed. Each fragment is alone in its cell on a clean face, where a film that grows is crowded and rough. Energies are electronic, with no zero-point energy unless they say so. The slab is Al32Ru32, with its lowest 32 atoms held, in a cell of 1.01 nm² by 25 Å, with a dipole correction. Its k-mesh is 2×2 shifted for structures and 3×3 for energies, which are extrapolated from a Gaussian smearing of 0.2 eV. Each energy had a search for lower electronic states. rev-vdW-DF2's also tested for a magnet, and the other methods have spin only where it found one. Wavenumbers are with the slab held still, so by the reduced mass the stretch of a bond to one of its atoms is too low, by up to about half where that atom is much the lighter. Reactants and products are each at their lowest found, and apart, from runs that aren't among those timed here. Atoms count as bonded within 1.22 times the sum of their covalent radii plus 0.1 Å, and hollows of different stacking aren't told apart.", "search": "The learned potential PET-MAD began 18 scans and 40 guesses with the bonds half made, and refined the lowest, which it also tried at 24 other places. Another learned potential climbed from 32 copies of the lowest tops. DFT tried 4 of the lowest paths, and a lower one may exist. Moves between sites and conformers are taken to be faster than the step. One calculator jumped between all these structures, which is the likely cause of any warning on its trajectory's energy.", "known_errors": ["Against 15 barriers of small molecules on Ru, Rh, Ir and NiAl, derived from measurements (three are those of functionals that match molecular beams, one of them RPBE), the mean absolute error was 0.41 eV (46% of the mean size) in rev-vdW-DF2, 0.50 (55%) in r²SCAN+rVV10, 0.35 (39%) in optB88-vdW and 0.16 (18%) in RPBE. On average rev-vdW-DF2 put the 7 from the gas 0.56 eV (77%) too low, the 5 splittings on the surface 0.29 eV (31%) too low and the 3 recombinations 0.28 eV (22%) too high. In rev-vdW-DF2, 29 differences between them of over 0.2 eV (0.87 on average) were 58% off, and 86% had the right sign. So rev-vdW-DF2 missed our pass mark (0.2 eV and 25%, with differences under 50% off and 85% right in sign). RPBE met it. Trends between faces are barely tested. No measured case had a halogen, a precursor or a large ligand, or was on Mo or a silicide.", "In all 26 whole reactions that were checked against tabulated enthalpies (of metal halides, carbonyls and RuO₄), all four methods put the way from the gaseous precursor to the film too far uphill, by a mean 1.6 to 1.9 eV a molecule (47% to 57% of the mean size). Their spread doesn't show this error, and how it's shared among the steps is unknown.", "A random 162 steps were searched again on PET-MAD alone, about three times as hard and from another seed. In rev-vdW-DF2 its top was over 0.1 eV lower (about 14% of a typical barrier) in 24, and that much higher in 11. Only 10 of the lower ones were converged saddles that lead to the products, and those were at most 0.5 eV lower.", "As a test of the program alone, VASP made r²SCAN+rVV10 single points on the same structures for 1099 steps of smaller fragments without spin. Its barriers differed from our DFT code's by a mean 0.004 eV (0.6% of their mean size), and by at most 0.03."], "outcome": "The top is a saddle that was converged on DFT's forces, with a negative curvature along its mode. DFT relaxations from its two sides gave the structures before and after it. Those could stop at 0.05 eV/Å, so either may be a shelf and no true minimum.", "top_above_the_reactants_eV": {"rev-vdW-DF2": 0.38, "r²SCAN+rVV10": 0.45, "optB88-vdW": 0.31, "RPBE": 0.25, "range": "0.20 eV, 58% of their mean size (0.14 eV without RPBE)"}, "reaction_energy_eV": {"rev-vdW-DF2": -0.11, "r²SCAN+rVV10": 0.01, "optB88-vdW": -0.21, "RPBE": -0.42, "range": "0.43 eV, 229% of their mean size (0.22 eV without RPBE)", "signs": "too near zero to tell"}, "rates": {"about": "By transition-state theory, at kT/h over the highest in free energy of the top and the two sides, with no tunnelling, diffusion or count of equivalent paths. Where two fragments meet, a constant is per site, and is to be multiplied by both coverages. The adsorbate's atoms vibrate harmonically on a rigid slab, with imaginary modes and those under 50 cm⁻¹ raised to that, which understates the entropy of what is loosely bound.", "°C": [200, 300, 400], "forward": {"rev-vdW-DF2_zero_point_change_to_the_top_eV": -0.01, "rev-vdW-DF2_prefactor_over_the_top_at_300_°C_per_s": "3.2e+13", "log10_rate_constant_per_s": {"rev-vdW-DF2": [9.5, 10.3, 10.8], "r²SCAN+rVV10": [8.7, 9.6, 10.2], "optB88-vdW": [10.3, 10.9, 11.3], "RPBE": [10.9, 11.4, 11.7], "range": [2.2, 1.8, 1.5], "range_without_RPBE": [1.6, 1.3, 1.1]}}, "backward": {"rev-vdW-DF2_zero_point_change_to_the_top_eV": -0.04, "rev-vdW-DF2_prefactor_over_the_top_at_300_°C_per_s": "1.0e+12", "log10_rate_constant_per_s": {"rev-vdW-DF2": [7.3, 8.1, 8.7], "r²SCAN+rVV10": [7.8, 8.5, 9.1], "optB88-vdW": [6.9, 7.8, 8.5], "RPBE": [5.3, 6.5, 7.3], "range": [2.5, 2.0, 1.8], "range_without_RPBE": [0.9, 0.7, 0.6]}}}, "in_rev-vdW-DF2": {"apart": {"Ru(chd)(CO)*": "Ru to 2 Al and 2 Ru; C to 1 Ru; H to 1 Ru; C to 1 Al and 2 Ru; O to 1 Ru", "Ru(chd)*": "Ru to 2 Al and 2 Ru", "CO*": "C to 1 Ru"}, "along_the_path": {"before": {"eV_against_the_top_on_the_structures_mesh": -0.29, "parting_Ru1–C16_Å": 2.02, "bonded": "Ru to 1 Al and 2 Ru; C to 1 Ru"}, "top": {"eV_against_the_top_on_the_structures_mesh": 0.0, "parting_Ru1–C16_Å": 2.8, "bonded": "Ru to 2 Al and 2 Ru; C to 2 Ru"}, "after": {"eV_against_the_top_on_the_structures_mesh": -0.06, "parting_Ru1–C16_Å": 3.13, "bonded": "Ru to 2 Al and 2 Ru; C to 2 Ru"}}, "at_the_top": {"bonds_to_the_slab_Å": {"Ru1–Ru(s)": [2.47, 2.51], "Ru1–Al(s)": [2.6, 3.08], "C16–Ru(s)": [1.91, 2.42]}, "own_bonds_Å": {"Ru1–C2": 2.17, "Ru1–C4": 2.16, "C2–C4": 1.43, "Ru1–C6": 2.18, "C4–C6": 1.43, "C6–C8": 1.51, "C8–C11": 1.53, "Ru1–C14": 2.27, "C2–C14": 1.42, "C11–C14": 1.51, "C16–O17": 1.18}, "bader_charge_e": -0.69, "bader_charges_e": {"Ru1": -0.0, "C2": -0.1, "C4": -0.11, "C6": -0.1, "C8": 0.04, "C11": 0.05, "C14": -0.1, "C16": 0.64, "O17": -1.12}, "work_function_eV": {"clean": 4.91, "with_it": 4.37}, "d_band_centre_of_the_bonded_atoms_when_clean_eV": -0.83, "largest_move_of_a_slab_atom_Å": 0.18, "wavenumbers_cm-1": "112i 36 62 64 78 102 109 141 181 201 251 311 356 366 410 419 515 534 576 759 798 810 835 861 883 902 971 988 994 1056 1098 1116 1143 1203 1241 1289 1312 1377 1387 1408 1425 1438 1791 2698 2891 2909 2922 3016 3051 3075 3088", "structure_Å": "Ru1 0.00 0.00 1.92; C2 -0.79 -0.38 3.91; H3 -1.57 0.30 4.27; C4 0.59 -0.03 4.00; H5 0.90 0.93 4.42; C6 1.49 -0.87 3.26; H7 2.51 -0.51 3.14; C8 1.32 -2.37 3.29; H9 1.78 -2.80 2.36; H10 1.90 -2.80 4.13; C11 -0.16 -2.76 3.37; H12 -0.39 -3.22 4.36; H13 -0.41 -3.54 2.63; C14 -1.06 -1.56 3.18; H15 -2.11 -1.78 2.94; C16 1.30 2.47 1.67; O17 1.62 2.95 2.69; Al(s) -1.96 1.46 0.06; Al(s) 1.53 -0.97 0.06; Ru(s) -1.14 -1.02 -0.02; Ru(s) 0.68 1.58 0.09; Ru(s) 2.35 3.91 0.03"}}, "run_times": ["a search for a fragment's poses with the learned potential PET-MAD (81 atoms): 828 s on 16 vCPUs (Intel Xeon).", "a search for a step's saddles with the learned potential PET-MAD (81 atoms): 918 s on 16 vCPUs (AMD EPYC).", "rev-vdW-DF2 search for a saddle and its ends in our DFT code, with the learned potential PET-MAD choosing the steps, 2 runs (81 atoms): 330 to 895 s each on 16 vCPUs (AMD EPYC, Intel Xeon).", "rev-vdW-DF2 relaxation of a slab in our DFT code (64 atoms): 22 s on 16 vCPUs (AMD EPYC).", "rev-vdW-DF2 single point on a slab in our DFT code, with a search for lower electronic states, 3 runs (64 to 81 atoms): 15 to 706 s each on 16 vCPUs (AMD EPYC, Intel Xeon).", "r²SCAN+rVV10 single point on a slab in our DFT code, with a search for lower electronic states, 2 runs (64 to 81 atoms): 102 to 202 s each on 16 vCPUs (AMD EPYC, Intel Xeon).", "optB88-vdW single point on a slab in our DFT code, with a search for lower electronic states, 2 runs (64 to 81 atoms): 29 to 77 s each on 16 vCPUs (AMD EPYC, Intel Xeon).", "RPBE single point on a slab in our DFT code, with a search for lower electronic states, 2 runs (64 to 81 atoms): 24 to 27 s each on 16 vCPUs (AMD EPYC).", "searches for saddles and their ends with a learned potential, and not DFT (81 atoms): 24 s on one shared H100.", "rev-vdW-DF2 force constants of an adsorbate by finite differences in our DFT code, 3 runs (81 atoms): 527 to 848 s each on 16 vCPUs (AMD EPYC, Intel Xeon)."]}